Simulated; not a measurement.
{"defect": "interstitial O", "place": "6.0 Å into the Al₀.₂₅Ga₀.₇₅N from interface 1, the Ga face, (0001), of Al₀.₂₅Ga₀.₇₅N under Al₂O₃", "stack": "Al₂O₃ on Al₀.₂₅Ga₀.₇₅N(0001)", "series": ["interstitial O beside site 64 in a stack of Al₂O₃ on GaN(0001), and in stacks of the same bonding, by the channel's share of Al"], "model": "The clean cell has 285 atoms and is 11.5 × 11.5 Å in the plane. It repeats 13 Å of Al₀.₂₅Ga₀.₇₅N and 11 Å of amorphous Al₂O₃, with no vacuum. The cell is a periodic stack of 13 Å of Al₀.₂₅Ga₀.₇₅N(0001), at GaN's r²SCAN lattice in the plane, and 11 Å of amorphous Al₂O₃, of about 3.2 g/cm³. The alloy's Al atoms lie at random, while its band edges are those of an ordered crystal. The channel's two faces have 12 N–Al, 10 Ga–O, 4 Al–O, 3 N–H and 1 Ga–H bonds. The film has just enough oxygen to close every shell. The learned potentials NEP89 and PET-MAD melted the film and cooled it over about 110 ps, with restraints that kept the faces' chosen bonds, the layers and a small dipole, and hindered its crystallising. It was chosen from several such quenches for a clean gap and a weak field in the channel, in r²SCAN, as Al₂O₃ on GaN(0001), whose elements were then changed. r²SCAN made and undid 24 defects in it, to let it settle, and relaxed its atoms and its period. A real interface has many local structures, and this is only one model. The disorder of so small a cell leaves a built-in field of about 0.6 V/nm in the film, in HSE06, which shifts its levels with depth. The Al₂O₃ has partly ordered, following the crystal, with its O in five planes, so it is no true glass, though its band edges are taken as the glass's.", "method": "Plane-wave PAW DFT in our DFT code, with waves that fade out about a cutoff of 510 eV and end at 561, the one k-point (¼, ¼, ¼) and 0.01 eV of Gaussian smearing. The meta-GGA r²SCAN and the screened hybrid HSE06 each relaxed all the atoms, at a fixed lattice. The learned potential PET-MAD, which knows no charge, relaxed 80 starts near this site and proposed 32 forms. Rough neutral single points, and then the relaxed states' orbitals, suggested which charges could be stable with the Fermi level between about -0.2 and 4.0 eV on HSE06's scale below. No charge past ±4 was tried, nor past ±2 in a cell that differs from the clean one only by an O atom or an added H. r²SCAN relaxed the likeliest forms, and some that were built by rule, with the charge +2, +1 or 0. In each charge that it held, it also relaxed any new form among the lowest two that another learned potential found from those forms and 32 or more distortions. That search had two rounds, whose starts and forms are counted together, repeats included. The second had more and other distortions, and handed up to twice as many forms to r²SCAN. HSE06 relaxed the lowest of them and further starts, with the charge +2, +1 or 0. Each charge's lowest state was then solved again, in every functional, with a free spin and a search for lower electronic states. A charge counts only if it stays at the defect. Its periodic images are removed by this study's own solution of Komsa and Pasquarello's model, with a Gaussian charge and a fitted dipole between layers of calculated permittivity, lined up at the far atoms. As a check, HSE06 relaxed each state again in a cell of twice the area, without that search. A layer's band edges are calculated apart, in the same functional on a k-mesh, and lined up by the potential at its inner atoms. They are the bulk material's, and lack a thin layer's confinement, though a monolayer's are those of the lone sheet. A crystal's have r²SCAN's shift from spin–orbit coupling, which nothing else has, and a glass's lie in the tails of its bands. No energy has vibrations or temperature.", "known_errors": "Against 10 measured levels of dangling bonds at Si and SiC under SiO₂, HSE06 was 0.58 eV off on average (28% of the gap). That failed our check, as it did no better between like cases than predicting no change. On Si its +1/0 levels were on average 0.31 eV too low (28%), and its 0/−1 levels 0.13 eV too high (12%). On SiC those of a C adatom over a second-layer C, which may not be the measured centre, were 2.01 eV too high (62%). On the hollow site, which was tried afterwards, its +1/0 level was 0.43 eV too low (13%), and its 0/−1 level 0.92 eV too high (28%). Against 46 measured levels of main-group defects in bulk crystals, placed in the middle of such stacks' channels, HSE06 gave a value for 43, and was 0.13 eV off on average (7% of the gap). That missed our marks, but beat predicting no change between like cases. Against 24 measured levels of transition metals placed likewise, HSE06 was 0.18 eV off on average (13% of the gap). That passed our check. Against 9 measured levels in insulators, which are less surely assigned, HSE06 gave a value for 7, and was 0.54 eV off on average (8% of the insulator's calculated gap), mostly too low. That missed our marks, but beat predicting no change between like cases. Against 36 measured valence offsets at insulators, HSE06 was 0.73 eV off on average (36% of their size), mostly too low. That missed our marks, but beat predicting no change between like cases. HSE06's isotropic hyperfine couplings were a median of 22% from 9 measured ones. That missed our marks, but beat predicting no change between like cases. This stack's HSE06 barrier for holes from Al₀.₂₅Ga₀.₇₅N into amorphous Al₂O₃, at its (0001) face, is 0.77 eV (77%) under the median of 2 laboratories' measurements. This stack's HSE06 barrier for electrons from Al₀.₂₅Ga₀.₇₅N into amorphous Al₂O₃, at its (0001) face, is 0.64 eV (30%) under one laboratory's measurement. A 4×4 k-mesh moved r²SCAN's formation energies of seven defects by up to 0.03 eV (about 1%) in a stack on Si that is 12 Å wide, and a Si vacancy's by 0.18 eV (about 5%) in one of 11 Å. The search for forms had one round unless the method says two, and it can miss a lower one, above all in a glass. After one round, a harder search put some charge over 0.1 eV lower in r²SCAN in 18 of 70 random defects, by 0.55 eV on average (19% of those formation energies) and up to 1.3. After two, a third round did so in 8 of 50 others, by 0.47 eV on average (23% of those formation energies) and up to 1.0. A state with fewer than two unpaired electrons had our DFT code's light search for lower electronic states, and its standard one lowered none of 180 such states. In 139 defects, VASP's r²SCAN levels on the same structures differed by 0.02 eV on average (0.8% of the first layer's HSE06 gap).", "notes": ["In HSE06 these atoms have left their sites in the clean stack, by up to 2.7 Å: in charge +2 and +1, N68. The energies and levels of such a charge include that rearrangement.", "In HSE06's charge +2 and +1 the added atom has pushed one of the stack's own over 2 Å away. The place given is the added atom's, and the trap may lie several Å from it."], "conventions": "Edges, levels and orbitals count from each functional's own valence edge of Al₀.₂₅Ga₀.₇₅N, where that layer comes nearest to the defect. A formation energy has the Fermi level there, and exchanges atoms with O₂ molecules. Atoms keep their numbers in the clean stack. The near atoms' places count from the defect's centre, with z across the layers. Each is at its periodic image nearest that, so a bond may cross the cell's edge. An IAO charge is an atom's charge in our DFT code's intrinsic atomic orbitals. A distortion includes any shift of whole layers against each other, which so small a cell can exaggerate.", "band_edges_eV": {"HSE06": {"Al₀.₂₅Ga₀.₇₅N": {"valence": 0.0, "conduction": 3.71}, "amorphous Al₂O₃": {"valence": -0.2, "conduction": 5.23}}, "HISS": {"Al₀.₂₅Ga₀.₇₅N": {"valence": 0.0, "conduction": 4.6}, "amorphous Al₂O₃": {"valence": -0.44, "conduction": 6.07}}, "TASK": {"Al₀.₂₅Ga₀.₇₅N": {"valence": 0.0, "conduction": 3.67}, "amorphous Al₂O₃": {"valence": -0.04, "conduction": 6.08}}, "r²SCAN": {"Al₀.₂₅Ga₀.₇₅N": {"valence": 0.0, "conduction": 2.89}, "amorphous Al₂O₃": {"valence": 0.04, "conduction": 4.42}}, "G₀W₀ from HSE06, in the bulk crystal, on HSE06's scale, with no like correction to the defect's levels": {"known_error": "G₀W₀'s edges aren't shown to be better than the hybrids'. It has no vertex terms or vibrations, its gap of Si is 1.41 eV, or 26% over the 1.12 measured at room temperature, and a start from r²SCAN made seven crystals' gaps 6 to 15% narrower.", "Al₀.₂₅Ga₀.₇₅N": {"valence": -0.83, "conduction": 3.65}}}, "lowest held charges as the Fermi level rises through the gap of Al₀.₂₅Ga₀.₇₅N": {"HSE06": ["+2", "+1", "0"], "HISS": ["+2", "+1", "0"], "TASK": ["+2", "+1", "0"], "r²SCAN": ["+2", "+1", "0"]}, "charge_transition_levels": [{"charges": "+2/+1", "eV": {"HSE06": 1.38, "HISS": 1.75, "TASK": 1.03, "r²SCAN": 0.88}, "against Al₀.₂₅Ga₀.₇₅N": {"in the gap": ["HSE06", "HISS", "TASK", "r²SCAN"]}, "in_HSE06": {"both_charges_can_be_the_lowest": true, "mass_weighted_distortion_angstrom_root_u": 3.3, "note": "The two charges differ in their bonds, so the distortion and any relaxation energy include that rebonding, which may have a barrier.", "from the edges of Al₀.₂₅Ga₀.₇₅N, eV": {"over_valence": 1.38, "under_conduction": 2.33}, "from the edges of amorphous Al₂O₃, eV": {"over_valence": 1.58, "under_conduction": 3.85}, "at the fixed atoms of charge +2": {"vertical_level_eV": 2.46, "relaxation_energy_eV": 1.08}, "at the fixed atoms of charge +1": {"vertical_level_eV": 0.21, "relaxation_energy_eV": 1.17}, "eV in a cell of twice the area": 1.34}}, {"charges": "+1/0", "eV": {"HSE06": 1.47, "HISS": 1.86, "TASK": 1.06, "r²SCAN": 0.98}, "against Al₀.₂₅Ga₀.₇₅N": {"in the gap": ["HSE06", "HISS", "TASK", "r²SCAN"]}, "in_HSE06": {"both_charges_can_be_the_lowest": true, "mass_weighted_distortion_angstrom_root_u": 10.9, "note": "The two charges differ in their bonds, so the distortion and any relaxation energy include that rebonding, which may have a barrier.", "from the edges of Al₀.₂₅Ga₀.₇₅N, eV": {"over_valence": 1.47, "under_conduction": 2.25}, "from the edges of amorphous Al₂O₃, eV": {"over_valence": 1.67, "under_conduction": 3.77}, "at the fixed atoms of charge 0": {"vertical_level_eV": -0.25, "relaxation_energy_eV": 1.72}, "eV in a cell of twice the area": 1.46}}], "U = E(q+1) + E(q−1) − 2E(q), in eV, by q": {"+1": {"HSE06": 0.09, "HISS": 0.11, "TASK": 0.03, "r²SCAN": 0.1}}, "charge_states": [{"charge": "+2", "formation_energy_eV": {"HSE06": -1.46, "HISS": -2.42, "r²SCAN": -0.57}, "in_HSE06": {"net_spin_moment_mu_B": 2, "atoms": [{"atom": "O286", "bonds_angstrom": {"Al86": 1.901, "Ga53": 1.971, "Ga82": 2.066, "Ga81": 2.136}, "bond_angles_degrees": [102.2, 108.2, 108.9, 109.3, 111.9, 115.8], "iao_charge": -0.74}, {"atom": "N36", "bonds_angstrom": {"N68": 1.256, "Ga52": 1.957, "Ga21": 1.986}, "bond_angles_degrees": [111.6, 117.4, 131.0], "iao_charge": -0.26, "iao_charge_in_the_clean_stack": -0.85}, {"atom": "N68", "bonds_angstrom": {"N36": 1.256, "Ga53": 1.928, "Ga48": 1.979}, "bond_angles_degrees": [108.1, 112.2, 138.2], "iao_charge": -0.31, "iao_charge_in_the_clean_stack": -0.91}, {"atom": "Ga48", "bonds_angstrom": {"N33": 1.9, "N32": 1.912, "N63": 1.915, "N68": 1.979}, "bond_angles_degrees": [92.6, 96.6, 113.4, 114.0, 115.9, 119.3], "iao_charge": 0.88, "iao_charge_in_the_clean_stack": 0.85}, {"atom": "Ga53", "bonds_angstrom": {"N41": 1.871, "N37": 1.878, "N68": 1.928, "O286": 1.971}, "bond_angles_degrees": [92.8, 99.0, 109.1, 115.1, 115.9, 121.0], "iao_charge": 0.92, "iao_charge_in_the_clean_stack": 0.85}, {"atom": "Ga81", "bonds_angstrom": {"N96": 1.91, "N63": 1.922, "N67": 1.926, "O286": 2.136}, "bond_angles_degrees": [101.3, 106.3, 108.4, 111.7, 112.5, 115.8], "iao_charge": 0.91, "iao_charge_in_the_clean_stack": 0.85}, {"atom": "Ga82", "bonds_angstrom": {"N97": 1.9, "N69": 1.918, "N64": 1.921, "O286": 2.066}, "bond_angles_degrees": [104.0, 104.8, 107.5, 112.0, 113.7, 113.8], "iao_charge": 0.9, "iao_charge_in_the_clean_stack": 0.85}, {"atom": "Al86", "bonds_angstrom": {"N101": 1.853, "N72": 1.874, "N71": 1.875, "O286": 1.901}, "bond_angles_degrees": [106.2, 108.0, 109.3, 109.7, 110.7, 112.8], "iao_charge": 1.13, "iao_charge_in_the_clean_stack": 1.08}], "new_bonds_angstrom": {"N36–N68": 1.26, "Ga48–N68": 1.98, "Ga53–O286": 1.97, "Ga81–O286": 2.14, "Ga82–O286": 2.07, "Al86–O286": 1.9}, "broken_bonds_angstrom": {"N36–Ga48": 2.65, "N36–Ga53": 2.67, "N68–Ga81": 2.78, "N68–Ga82": 4.06, "N68–Al86": 4.3}, "largest_move_of_a_host_atom_angstrom": {"within 5 Å": 2.72, "beyond": 0.36}, "hirshfeld_spins": {"N36": 0.76, "N68": 0.68}, "hyperfine_couplings_MHz": [{"atom": "Ga53", "isotope": "Ga-69", "isotropic": 105.8, "principal_values": [93.3, 94.8, 129.3]}, {"atom": "Ga52", "isotope": "Ga-69", "isotropic": 40.5, "principal_values": [27.6, 28.0, 66.0]}, {"atom": "Ga48", "isotope": "Ga-69", "isotropic": 43.9, "principal_values": [33.4, 33.8, 64.4]}, {"atom": "N36", "isotope": "N-14", "isotropic": 14.1, "principal_values": [-9.9, 11.9, 40.4]}], "localised_orbitals": [{"eV": -0.51, "spin": "up", "filling": 1.0, "share_on_the_near_atoms": 0.3, "largest_shares": {"N68": 0.25, "N36": 0.2, "N7": 0.11, "O219": 0.08}}, {"eV": 2.18, "spin": "down", "filling": 0.0, "share_on_the_near_atoms": 0.51, "largest_shares": {"N68": 0.42, "N36": 0.21}}], "included_correction_for_periodic_images_eV": 0.42, "near_atoms_angstrom": {"O286": [0.07, -0.6, -0.54], "Ga82": [-1.42, 0.68, 0.08], "Al86": [1.83, -0.17, 0.05], "N97": [-1.32, 0.63, 1.98], "Ga53": [0.01, -0.4, -2.5], "N101": [1.78, -0.19, 1.9], "Ga113": [0.01, -0.7, 2.53], "N69": [-0.91, 2.4, -0.61], "Ga81": [-0.47, -2.6, -0.01], "N72": [2.23, 1.56, -0.55], "Ga87": [0.89, 2.87, 0.03], "N64": [-3.08, 0.03, -0.63], "N96": [-0.48, -2.5, 1.89], "N71": [3.03, -1.46, -0.59], "N37": [-1.39, 0.65, -3.17], "N68": [-0.76, -2.15, -2.75], "N102": [0.83, 2.88, 1.96], "N41": [1.76, -0.21, -3.15], "N63": [-2.27, -3.03, -0.54], "N67": [0.9, -3.79, -0.66], "N36": [-0.09, -2.86, -3.53], "Ga48": [-2.5, -3.05, -2.44], "Ga52": [1.12, -4.05, -2.56], "N33": [-3.59, -1.67, -3.16], "Ga21": [-0.38, -2.6, -5.48], "N32": [-2.59, -4.8, -3.2]}}, "change of HSE06's formation energy in a cell of twice the area, eV": 0.04, "higher_forms_without_the_electronic_search": {"HSE06": [{"eV_higher": 0.07, "net_spin_moment_mu_B": 2, "new_bonds_angstrom": {"Ga21–N68": 1.98, "N36–N68": 1.26, "Ga48–N68": 1.96, "Ga53–O286": 1.97, "Ga81–O286": 2.14, "Ga82–O286": 2.06, "Al86–O286": 1.9}, "broken_bonds_angstrom": {"Ga21–N36": 2.8, "N36–Ga48": 2.66, "Ga53–N68": 2.65, "N68–Ga81": 3.55, "N68–Ga82": 4.93, "N68–Al86": 5.17}}], "r²SCAN": [{"eV_higher": 0.07, "net_spin_moment_mu_B": 2, "new_bonds_angstrom": {"N36–N68": 1.27, "Ga52–N68": 1.98, "Ga53–O286": 1.97, "Ga81–O286": 2.14, "Ga82–O286": 2.06, "Al86–O286": 1.9}, "broken_bonds_angstrom": {"N36–Ga52": 2.65, "N36–Ga53": 2.65, "N68–Ga81": 2.75, "N68–Ga82": 4.35, "N68–Al86": 3.98}}, {"eV_higher": 0.66, "net_spin_moment_mu_B": 0, "new_bonds_angstrom": {"N36–N68": 1.25, "Ga48–N68": 2.34, "Ga53–O286": 1.99, "Ga81–O286": 2.25, "Ga82–O286": 1.99, "Al86–O286": 1.86}, "broken_bonds_angstrom": {"N36–Ga48": 2.47, "N36–Ga53": 2.75, "N68–Ga82": 3.83, "N68–Al86": 3.86}}, {"eV_higher": 2.18, "net_spin_moment_mu_B": 0, "new_bonds_angstrom": {"Al49–O286": 1.83, "N64–O286": 1.36, "Ga82–O286": 1.96}, "broken_bonds_angstrom": {"Al49–N64": 2.65, "N64–Ga82": 2.72}}]}}, {"charge": "+1", "formation_energy_eV": {"HSE06": -0.08, "HISS": -0.67, "r²SCAN": 0.31}, "in_HSE06": {"net_spin_moment_mu_B": 1, "atoms": [{"atom": "O286", "bonds_angstrom": {"Al86": 1.853, "Ga82": 1.988, "Ga53": 1.991, "Ga81": 2.222}, "bond_angles_degrees": [98.0, 103.8, 109.4, 110.7, 111.4, 120.9], "iao_charge": -0.75}, {"atom": "N36", "bonds_angstrom": {"N68": 1.35, "Ga52": 1.885, "Ga21": 1.94}, "bond_angles_degrees": [107.2, 125.1, 127.5], "iao_charge": -0.35, "iao_charge_in_the_clean_stack": -0.85}, {"atom": "Ga48", "bonds_angstrom": {"N33": 1.908, "N63": 1.925, "N32": 1.937, "N68": 1.953}, "bond_angles_degrees": [86.7, 104.2, 111.2, 115.8, 117.1, 117.8], "iao_charge": 0.88, "iao_charge_in_the_clean_stack": 0.85}, {"atom": "Ga53", "bonds_angstrom": {"N68": 1.875, "N37": 1.886, "N41": 1.892, "O286": 1.991}, "bond_angles_degrees": [86.6, 106.5, 107.4, 114.4, 117.2, 120.0], "iao_charge": 0.93, "iao_charge_in_the_clean_stack": 0.85}, {"atom": "N68", "bonds_angstrom": {"N36": 1.35, "Ga53": 1.875, "Ga48": 1.953, "Ga81": 2.223}, "bond_angles_degrees": [91.3, 99.4, 101.6, 106.6, 124.8, 136.1], "iao_charge": -0.54, "iao_charge_in_the_clean_stack": -0.91}, {"atom": "Ga82", "bonds_angstrom": {"N97": 1.906, "N69": 1.921, "N64": 1.929, "O286": 1.988}, "bond_angles_degrees": [103.1, 104.3, 109.9, 111.9, 113.0, 113.7], "iao_charge": 0.9, "iao_charge_in_the_clean_stack": 0.85}, {"atom": "Al86", "bonds_angstrom": {"O286": 1.853, "N101": 1.857, "N72": 1.871, "N71": 1.88}, "bond_angles_degrees": [106.0, 106.3, 109.8, 109.9, 111.8, 112.9], "iao_charge": 1.13, "iao_charge_in_the_clean_stack": 1.08}], "new_bonds_angstrom": {"N36–N68": 1.35, "Ga48–N68": 1.95, "Ga53–O286": 1.99, "Ga81–O286": 2.22, "Ga82–O286": 1.99, "Al86–O286": 1.85}, "broken_bonds_angstrom": {"N36–Ga48": 2.55, "N36–Ga53": 2.6, "N68–Ga82": 3.85, "N68–Al86": 4.05}, "largest_move_of_a_host_atom_angstrom": {"within 5 Å": 2.45, "beyond": 0.17}, "hirshfeld_spins": {"N36": 0.55, "N68": 0.2}, "hyperfine_couplings_MHz": [{"atom": "Ga53", "isotope": "Ga-69", "isotropic": 276.0, "principal_values": [256.1, 257.3, 314.6]}, {"atom": "Ga48", "isotope": "Ga-69", "isotropic": 107.2, "principal_values": [91.0, 91.8, 138.9]}, {"atom": "N36", "isotope": "N-14", "isotropic": 29.6, "principal_values": [-4.5, -3.0, 96.4]}, {"atom": "Ga21", "isotope": "Ga-69", "isotropic": -64.0, "principal_values": [-70.5, -63.1, -58.5]}], "localised_orbitals": [{"eV": -0.09, "spin": "up", "filling": 1.0, "share_on_the_near_atoms": 0.33, "largest_shares": {"N36": 0.35, "N68": 0.24, "N63": 0.07}}, {"eV": 0.27, "spin": "up", "filling": 1.0, "share_on_the_near_atoms": 0.46, "largest_shares": {"N68": 0.36, "N36": 0.19}}, {"eV": 0.46, "spin": "down", "filling": 1.0, "share_on_the_near_atoms": 0.45, "largest_shares": {"N68": 0.35, "N36": 0.2}}], "included_correction_for_periodic_images_eV": 0.11, "near_atoms_angstrom": {"O286": [0.09, -0.48, -0.52], "Ga82": [-1.41, 0.69, 0.08], "Al86": [1.83, -0.16, 0.05], "N97": [-1.33, 0.63, 1.98], "Ga53": [-0.03, -0.42, -2.5], "Ga113": [0.0, -0.72, 2.48], "N101": [1.78, -0.19, 1.9], "N69": [-0.91, 2.42, -0.61], "Ga81": [-0.47, -2.61, -0.23], "N72": [2.25, 1.57, -0.54], "Ga87": [0.89, 2.87, 0.03], "N96": [-0.48, -2.49, 1.79], "N64": [-3.08, 0.03, -0.63], "N68": [-0.69, -2.17, -2.4], "N71": [3.02, -1.46, -0.59], "N37": [-1.41, 0.67, -3.17], "N102": [0.83, 2.87, 1.96], "N41": [1.74, -0.21, -3.14], "N63": [-2.35, -3.07, -0.51], "N36": [-0.1, -2.87, -3.39], "Ga48": [-2.46, -3.0, -2.44], "Ga52": [1.12, -4.06, -2.58], "N33": [-3.6, -1.66, -3.16], "Ga21": [-0.39, -2.59, -5.29], "N32": [-2.58, -4.79, -3.19]}}, "change of HSE06's formation energy in a cell of twice the area, eV": 0.0, "higher_forms_without_the_electronic_search": {"r²SCAN": [{"eV_higher": 0.22, "net_spin_moment_mu_B": 1, "new_bonds_angstrom": {"Ga48–N68": 1.91, "Ga53–O286": 2.09, "N63–N68": 1.36, "N63–Al108": 2.26, "Ga81–O286": 2.0, "Ga82–O286": 2.07, "Al86–O286": 1.86}, "broken_bonds_angstrom": {"Ga48–N63": 2.9, "Ga53–N68": 3.25, "N63–Ga81": 2.51, "N68–Ga82": 3.55, "N68–Al86": 4.54}}, {"eV_higher": 0.43, "net_spin_moment_mu_B": 1, "new_bonds_angstrom": {"Al49–O286": 1.82, "N64–O286": 1.36, "Ga82–O286": 1.97}, "broken_bonds_angstrom": {"Al49–N64": 2.66, "N64–Ga82": 2.71}}, {"eV_higher": 0.51, "net_spin_moment_mu_B": 1, "new_bonds_angstrom": {"Al49–O286": 1.83, "N64–O286": 1.36, "Ga79–O286": 1.98}, "broken_bonds_angstrom": {"Al49–N64": 2.66, "N64–Ga79": 2.72}}, {"eV_higher": 0.55, "net_spin_moment_mu_B": 1, "new_bonds_angstrom": {"N68–O286": 1.36, "Ga82–O286": 1.98, "Al86–O286": 1.84}, "broken_bonds_angstrom": {"N68–Ga82": 2.7, "N68–Al86": 2.66}}, {"eV_higher": 0.58, "net_spin_moment_mu_B": 1, "new_bonds_angstrom": {"Al49–O286": 1.83, "N64–O286": 1.36, "Ga78–O286": 1.98}, "broken_bonds_angstrom": {"Al49–N64": 2.64, "N64–Ga78": 2.71}}, {"eV_higher": 0.75, "net_spin_moment_mu_B": 1, "new_bonds_angstrom": {"N68–O286": 1.36, "Ga81–O286": 1.96, "Ga82–O286": 1.96}, "broken_bonds_angstrom": {"N68–Ga81": 2.71, "N68–Ga82": 2.71}}, {"eV_higher": 0.98, "net_spin_moment_mu_B": 1, "new_bonds_angstrom": {"N68–O286": 1.38, "Ga82–O286": 1.87, "Al86–O286": 1.93}, "broken_bonds_angstrom": {"N68–Ga82": 2.97}}]}}, {"charge": "0", "formation_energy_eV": {"HSE06": 1.39, "HISS": 1.2, "r²SCAN": 1.29}, "in_HSE06": {"net_spin_moment_mu_B": 0, "atoms": [{"atom": "O286", "bonds_angstrom": {"N68": 1.44, "Ga82": 1.825, "Al86": 1.861}, "bond_angles_degrees": [71.9, 128.1, 157.9], "iao_charge": -0.52}, {"atom": "N68", "bonds_angstrom": {"O286": 1.44, "Ga81": 1.898, "Ga53": 1.914, "Al86": 1.968}, "bond_angles_degrees": [64.0, 108.1, 113.1, 116.9, 119.7, 120.0], "iao_charge": -0.56, "iao_charge_in_the_clean_stack": -0.91}, {"atom": "Ga82", "bonds_angstrom": {"O286": 1.825, "N64": 1.899, "N69": 1.914, "N97": 1.928}, "bond_angles_degrees": [87.7, 94.5, 116.1, 116.8, 117.5, 117.9], "iao_charge": 0.91, "iao_charge_in_the_clean_stack": 0.85}], "new_bonds_angstrom": {"N68–O286": 1.44, "Ga82–O286": 1.83, "Al86–O286": 1.86}, "broken_bonds_angstrom": {"N68–Ga82": 2.94}, "largest_move_of_a_host_atom_angstrom": {"within 5 Å": 0.57, "beyond": 0.06}, "included_correction_for_periodic_images_eV": 0.0, "near_atoms_angstrom": {"O286": [0.0, 0.0, 0.0], "N68": [0.32, -1.13, -0.83], "Ga82": [-1.6, 0.87, 0.16], "Al86": [1.85, -0.23, 0.01], "Ga113": [0.0, -0.66, 2.44], "N97": [-1.41, 0.7, 2.07], "N101": [1.83, -0.21, 1.91], "Ga81": [-0.42, -2.68, -0.03], "N69": [-0.96, 2.5, -0.61], "N72": [2.26, 1.54, -0.57], "Ga53": [0.04, -0.79, -2.7], "Ga87": [0.88, 2.82, 0.01], "N96": [-0.48, -2.5, 1.9], "N64": [-3.12, 0.05, -0.62], "N37": [-1.33, 0.53, -3.15], "N71": [3.14, -1.48, -0.59], "N102": [0.82, 2.86, 1.96]}}, "change of HSE06's formation energy in a cell of twice the area, eV": -0.01, "higher_forms_without_the_electronic_search": {"HSE06": [{"eV_higher": 0.13, "net_spin_moment_mu_B": 0, "new_bonds_angstrom": {"Al49–O286": 1.75, "N64–O286": 1.43, "Ga82–O286": 1.89}, "broken_bonds_angstrom": {"Al49–N64": 2.78, "N64–Ga82": 2.41}}], "r²SCAN": [{"eV_higher": 0.08, "net_spin_moment_mu_B": 0, "new_bonds_angstrom": {"Al49–O286": 1.78, "N64–O286": 1.47, "Ga82–O286": 1.84}, "broken_bonds_angstrom": {"N64–Ga82": 2.97}}, {"eV_higher": 0.15, "net_spin_moment_mu_B": 0, "new_bonds_angstrom": {"Al49–O286": 1.75, "N64–O286": 1.46, "Ga82–O286": 1.89}, "broken_bonds_angstrom": {"Al49–N64": 2.81, "N64–Ga82": 2.4}}, {"eV_higher": 0.24, "net_spin_moment_mu_B": 0, "new_bonds_angstrom": {"N68–O286": 1.47, "Ga81–O286": 2.08, "Al86–O286": 1.71}, "broken_bonds_angstrom": {"N68–Al86": 2.91}}, {"eV_higher": 0.5, "net_spin_moment_mu_B": 0, "new_bonds_angstrom": {"N68–O286": 1.48, "Ga81–O286": 2.07, "Ga82–O286": 1.81}, "broken_bonds_angstrom": {"N68–Ga82": 2.96}}, {"eV_higher": 0.57, "net_spin_moment_mu_B": 0, "new_bonds_angstrom": {"N36–N68": 1.5, "Ga48–N68": 2.08, "Ga53–O286": 2.02, "Ga82–O286": 1.91, "Al86–O286": 1.79}, "broken_bonds_angstrom": {"N36–Ga53": 2.8, "N68–Ga82": 3.55, "N68–Al86": 3.79}}]}}], "to_add_to_HSE06's_formation_energies_eV": {"with O from amorphous Al₂O₃ that is in equilibrium with the element Al": 5.0}, "agreement_of_the_functionals": {"formation_energies_of_one_sign": "2 of 3"}, "run_times": ["r²SCAN relaxation in our DFT code (285 atoms): 55 s on 16 vCPUs (AMD EPYC).", "search of the defect's forms with the learned potential PET-MAD, 2 runs (286 atoms): 297 to 524 s each on 16 vCPUs (AMD EPYC, Intel Xeon).", "r²SCAN single point with a search for lower states in our DFT code (285 atoms): 111 s on 16 vCPUs (AMD EPYC).", "r²SCAN rough single points on the proposed forms in our DFT code, 8 runs (286 atoms): 140 to 239 s each on 16 vCPUs (AMD EPYC 9755, Intel Xeon 6975P-C, Intel Xeon Platinum 8124M).", "r²SCAN relaxation in our DFT code, 32 runs (285 to 286 atoms): 11 to 29 s each on one H100.", "relaxations with a learned potential, and not DFT, 6 runs (286 atoms): 9 to 18 s each on one shared H100.", "r²SCAN single point with a search for lower states in our DFT code, 3 runs (286 atoms): 15 to 25 s each on one H100.", "HSE06 relaxation in our DFT code (285 atoms): 322 s on 16 vCPUs (AMD EPYC).", "HSE06 single point with a search for lower states in our DFT code (285 atoms): 36 s on one H200.", "HSE06 relaxation in our DFT code, 9 runs (286 to 571 atoms): 17 to 94 s each on one H100.", "HSE06 single point with a search for lower states in our DFT code, 6 runs (286 atoms): 37 to 117 s each on one H100.", "HISS single point with a search for lower states in our DFT code, 3 runs (286 atoms): 55 to 103 s each on one H100.", "HISS single point with a search for lower states in our DFT code (285 atoms): 59 s on one H200.", "TASK single point with a search for lower states in our DFT code, 3 runs (286 atoms): 15 to 26 s each on one H100.", "TASK single point with a search for lower states in our DFT code (285 atoms): 141 s on 16 vCPUs (AMD EPYC).", "HSE06 relaxation in our DFT code (570 atoms): 31 s on one H200."]}